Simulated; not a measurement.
{"series": "on bare monoclinic ZrO₂(-111): HY dissociates at a bond to H", "what_changes": "the molecule HY", "about": "These values are gathered from the members' own records, and the series may have further members that aren't given here. A pair of members is compared in the methods that have both. The methods disagree on it if two put it in opposite orders, each by more than any stated margin, and it's otherwise too close to tell if one is within that margin. Signs are counted likewise. A percentage is null where the mean size is within the margin. Agreement between methods doesn't show that they're right.", "quantities": [{"quantity": "the barrier from the lowest earlier minimum on the surface to the saddle, in eV", "methods_and_checks": ["Plane-wave PAW DFT on slabs in VASP 6.6.1, with no zero-point terms. A learned potential proposed the structures, r²SCAN+rVV10 converged them, and any other method is a single point on those. This sort of step missed our check against measurements. Against 2 measured activation energies of water's and methanol's sticking on Si(001), with zero-point terms added, r²SCAN+rVV10 was off by 0.45 eV on average (123% of their mean size), and too low in each. On the same structures the error was 0.27 eV (74%) in HSE06-D3(BJ), 0.33 eV (92%) in rev-vdW-DF2, 0.15 eV (40%) in RPBE. An apparent activation energy of sticking is only a rough measure of the saddle's energy from the gas. No precursor was checked. These checks, and any counts of repeated searches, are from calculations in our DFT code, another code. On our DFT code's structures for 81 cases, VASP's barriers and energies differed from that code's by a mean 0.016 eV in r²SCAN+rVV10 (1.4% of their mean size), by 0.009 eV or less in HSE06-D3(BJ) and RPBE (under 1%), and by 0.031 eV in rev-vdW-DF2 (3%). In the 38 quickest of 64 cases that were repeated whole, r²SCAN+rVV10's values differed by a median 0.013 eV (1%). But three of those searches ended with another path or site, and had values up to fourfold, or 1.5 eV, apart. RPBE has no dispersion term, so can put a state that dispersion binds, as it does a large adsorbed molecule, far too high. The methods' agreement is therefore also counted without it."], "members": [{"member": "H₂", "r²SCAN+rVV10": 0.74, "HSE06-D3(BJ)": 0.76, "rev-vdW-DF2": 0.76, "RPBE": 0.94}, {"member": "H₂O", "note": "Its value was withheld."}, {"member": "H₂S", "r²SCAN+rVV10": 0.02, "HSE06-D3(BJ)": 0.03, "rev-vdW-DF2": 0.02, "RPBE": 0.06}, {"member": "MeOH", "note": "Its value was withheld."}, {"member": "NH₃", "r²SCAN+rVV10": 0.69, "HSE06-D3(BJ)": 0.7, "rev-vdW-DF2": 0.69, "RPBE": 0.77}, {"member": "N₂H₄", "note": "Its own record lists a doubt.", "r²SCAN+rVV10": 1.02, "HSE06-D3(BJ)": 0.94, "rev-vdW-DF2": 0.97, "RPBE": 0.87}], "agreement": {"margin": 0.03, "all methods but RPBE": {"on_each_member's_sign": {"agree": 3, "disagree": 0, "too_close_to_tell": 1}, "on_each_pair's_order": {"agree": 6, "disagree": 0}}, "all methods": {"on_each_member's_sign": {"agree": 3, "disagree": 0, "too_close_to_tell": 1}, "on_each_pair's_order": {"agree": 5, "disagree": 1}}, "HSE06-D3(BJ) against r²SCAN+rVV10": {"on_each_member's_sign": {"agree": 3, "disagree": 0, "too_close_to_tell": 1}, "on_each_pair's_order": {"agree": 6, "disagree": 0}, "mean_difference": -0.01, "mean_absolute_difference_as_percent_of_the_mean_size": 4.9, "mean_absolute_difference_in_changes_between_members_as_percent_of_their_mean_size": 9.8}, "rev-vdW-DF2 against r²SCAN+rVV10": {"on_each_member's_sign": {"agree": 3, "disagree": 0, "too_close_to_tell": 1}, "on_each_pair's_order": {"agree": 6, "disagree": 0}, "mean_difference": -0.0075, "mean_absolute_difference_as_percent_of_the_mean_size": 2.8, "mean_absolute_difference_in_changes_between_members_as_percent_of_their_mean_size": 6.9}, "RPBE against r²SCAN+rVV10": {"on_each_member's_sign": {"agree": 3, "disagree": 0, "too_close_to_tell": 1}, "on_each_pair's_order": {"agree": 5, "disagree": 1}, "mean_difference": 0.0425, "mean_absolute_difference_as_percent_of_the_mean_size": 19.0, "mean_absolute_difference_in_changes_between_members_as_percent_of_their_mean_size": 35.7}}}, {"quantity": "the largest rise on the whole way from the reactants to the products, any desorption included, in eV", "methods_and_checks": ["Plane-wave PAW DFT on slabs in VASP 6.6.1, with no zero-point terms. A learned potential proposed the structures, r²SCAN+rVV10 converged them, and any other method is a single point on those. This sort of step missed our check against measurements. Against 2 measured activation energies of water's and methanol's sticking on Si(001), with zero-point terms added, r²SCAN+rVV10 was off by 0.45 eV on average (123% of their mean size), and too low in each. On the same structures the error was 0.27 eV (74%) in HSE06-D3(BJ), 0.33 eV (92%) in rev-vdW-DF2, 0.15 eV (40%) in RPBE. An apparent activation energy of sticking is only a rough measure of the saddle's energy from the gas. No precursor was checked. These checks, and any counts of repeated searches, are from calculations in our DFT code, another code. On our DFT code's structures for 81 cases, VASP's barriers and energies differed from that code's by a mean 0.016 eV in r²SCAN+rVV10 (1.4% of their mean size), by 0.009 eV or less in HSE06-D3(BJ) and RPBE (under 1%), and by 0.031 eV in rev-vdW-DF2 (3%). In the 38 quickest of 64 cases that were repeated whole, r²SCAN+rVV10's values differed by a median 0.013 eV (1%). But three of those searches ended with another path or site, and had values up to fourfold, or 1.5 eV, apart. RPBE has no dispersion term, so can put a state that dispersion binds, as it does a large adsorbed molecule, far too high. The methods' agreement is therefore also counted without it."], "members": [{"member": "H₂", "r²SCAN+rVV10": 0.74, "HSE06-D3(BJ)": 0.76, "rev-vdW-DF2": 0.76, "RPBE": 0.97}, {"member": "H₂O", "note": "Its value was withheld."}, {"member": "H₂S", "r²SCAN+rVV10": 0.02, "HSE06-D3(BJ)": 0.03, "rev-vdW-DF2": 0.02, "RPBE": 0.06}, {"member": "MeOH", "note": "Its value was withheld."}, {"member": "NH₃", "r²SCAN+rVV10": 0.69, "HSE06-D3(BJ)": 0.7, "rev-vdW-DF2": 0.69, "RPBE": 0.77}, {"member": "N₂H₄", "note": "Its own record lists a doubt.", "r²SCAN+rVV10": 1.02, "HSE06-D3(BJ)": 0.94, "rev-vdW-DF2": 0.97, "RPBE": 0.87}], "agreement": {"margin": 0.03, "all methods but RPBE": {"on_each_member's_sign": {"agree": 3, "disagree": 0, "too_close_to_tell": 1}, "on_each_pair's_order": {"agree": 6, "disagree": 0}}, "all methods": {"on_each_member's_sign": {"agree": 3, "disagree": 0, "too_close_to_tell": 1}, "on_each_pair's_order": {"agree": 5, "disagree": 1}}, "HSE06-D3(BJ) against r²SCAN+rVV10": {"on_each_member's_sign": {"agree": 3, "disagree": 0, "too_close_to_tell": 1}, "on_each_pair's_order": {"agree": 6, "disagree": 0}, "mean_difference": -0.01, "mean_absolute_difference_as_percent_of_the_mean_size": 4.9, "mean_absolute_difference_in_changes_between_members_as_percent_of_their_mean_size": 9.8}, "rev-vdW-DF2 against r²SCAN+rVV10": {"on_each_member's_sign": {"agree": 3, "disagree": 0, "too_close_to_tell": 1}, "on_each_pair's_order": {"agree": 6, "disagree": 0}, "mean_difference": -0.0075, "mean_absolute_difference_as_percent_of_the_mean_size": 2.8, "mean_absolute_difference_in_changes_between_members_as_percent_of_their_mean_size": 6.9}, "RPBE against r²SCAN+rVV10": {"on_each_member's_sign": {"agree": 3, "disagree": 0, "too_close_to_tell": 1}, "on_each_pair's_order": {"agree": 5, "disagree": 1}, "mean_difference": 0.05, "mean_absolute_difference_as_percent_of_the_mean_size": 20.2, "mean_absolute_difference_in_changes_between_members_as_percent_of_their_mean_size": 38.7}}}, {"quantity": "the saddle's energy from the gas, in eV", "methods_and_checks": ["Plane-wave PAW DFT on slabs in VASP 6.6.1, with no zero-point terms. A learned potential proposed the structures, r²SCAN+rVV10 converged them, and any other method is a single point on those. This sort of step missed our check against measurements. Against 2 measured activation energies of water's and methanol's sticking on Si(001), with zero-point terms added, r²SCAN+rVV10 was off by 0.45 eV on average (123% of their mean size), and too low in each. On the same structures the error was 0.27 eV (74%) in HSE06-D3(BJ), 0.33 eV (92%) in rev-vdW-DF2, 0.15 eV (40%) in RPBE. An apparent activation energy of sticking is only a rough measure of the saddle's energy from the gas. No precursor was checked. These checks, and any counts of repeated searches, are from calculations in our DFT code, another code. On our DFT code's structures for 81 cases, VASP's barriers and energies differed from that code's by a mean 0.016 eV in r²SCAN+rVV10 (1.4% of their mean size), by 0.009 eV or less in HSE06-D3(BJ) and RPBE (under 1%), and by 0.031 eV in rev-vdW-DF2 (3%). In the 38 quickest of 64 cases that were repeated whole, r²SCAN+rVV10's values differed by a median 0.013 eV (1%). But three of those searches ended with another path or site, and had values up to fourfold, or 1.5 eV, apart. RPBE has no dispersion term, so can put a state that dispersion binds, as it does a large adsorbed molecule, far too high. The methods' agreement is therefore also counted without it."], "members": [{"member": "H₂", "r²SCAN+rVV10": 0.55, "HSE06-D3(BJ)": 0.56, "rev-vdW-DF2": 0.6, "RPBE": 0.97}, {"member": "H₂O", "note": "Its value was withheld."}, {"member": "H₂S", "r²SCAN+rVV10": -0.82, "HSE06-D3(BJ)": -0.87, "rev-vdW-DF2": -0.75, "RPBE": -0.11}, {"member": "MeOH", "note": "Its value was withheld."}, {"member": "NH₃", "r²SCAN+rVV10": -0.63, "HSE06-D3(BJ)": -0.6, "rev-vdW-DF2": -0.53, "RPBE": 0.08}, {"member": "N₂H₄", "note": "Its own record lists a doubt.", "r²SCAN+rVV10": -0.93, "HSE06-D3(BJ)": -0.93, "rev-vdW-DF2": -0.84, "RPBE": 0.03}], "agreement": {"margin": 0.03, "all methods but RPBE": {"on_each_member's_sign": {"agree": 4, "disagree": 0}, "on_each_pair's_order": {"agree": 6, "disagree": 0}}, "all methods": {"on_each_member's_sign": {"agree": 2, "disagree": 1, "too_close_to_tell": 1}, "on_each_pair's_order": {"agree": 5, "disagree": 1}}, "HSE06-D3(BJ) against r²SCAN+rVV10": {"on_each_member's_sign": {"agree": 4, "disagree": 0}, "on_each_pair's_order": {"agree": 6, "disagree": 0}, "mean_difference": -0.0025, "mean_absolute_difference_as_percent_of_the_mean_size": 3.1, "mean_absolute_difference_in_changes_between_members_as_percent_of_their_mean_size": 5.4}, "rev-vdW-DF2 against r²SCAN+rVV10": {"on_each_member's_sign": {"agree": 4, "disagree": 0}, "on_each_pair's_order": {"agree": 6, "disagree": 0}, "mean_difference": 0.0775, "mean_absolute_difference_as_percent_of_the_mean_size": 10.6, "mean_absolute_difference_in_changes_between_members_as_percent_of_their_mean_size": 3.7}, "RPBE against r²SCAN+rVV10": {"on_each_member's_sign": {"agree": 2, "disagree": 1, "too_close_to_tell": 1}, "on_each_pair's_order": {"agree": 5, "disagree": 1}, "mean_difference": 0.7, "mean_absolute_difference_as_percent_of_the_mean_size": 95.6, "mean_absolute_difference_in_changes_between_members_as_percent_of_their_mean_size": 35.0}}}, {"quantity": "the adsorption energy, in eV", "methods_and_checks": ["Plane-wave PAW DFT on slabs in VASP 6.6.1, with no zero-point terms. A learned potential proposed the structures, r²SCAN+rVV10 converged them, and any other method is a single point on those. This sort of step missed our check against measurements. Against 2 measured activation energies of water's and methanol's sticking on Si(001), with zero-point terms added, r²SCAN+rVV10 was off by 0.45 eV on average (123% of their mean size), and too low in each. On the same structures the error was 0.27 eV (74%) in HSE06-D3(BJ), 0.33 eV (92%) in rev-vdW-DF2, 0.15 eV (40%) in RPBE. An apparent activation energy of sticking is only a rough measure of the saddle's energy from the gas. No precursor was checked. These checks, and any counts of repeated searches, are from calculations in our DFT code, another code. On our DFT code's structures for 81 cases, VASP's barriers and energies differed from that code's by a mean 0.016 eV in r²SCAN+rVV10 (1.4% of their mean size), by 0.009 eV or less in HSE06-D3(BJ) and RPBE (under 1%), and by 0.031 eV in rev-vdW-DF2 (3%). In the 38 quickest of 64 cases that were repeated whole, r²SCAN+rVV10's values differed by a median 0.013 eV (1%). But three of those searches ended with another path or site, and had values up to fourfold, or 1.5 eV, apart. RPBE has no dispersion term, so can put a state that dispersion binds, as it does a large adsorbed molecule, far too high. The methods' agreement is therefore also counted without it."], "members": [{"member": "H₂", "r²SCAN+rVV10": -0.19, "HSE06-D3(BJ)": -0.2, "rev-vdW-DF2": -0.15, "RPBE": 0.03}, {"member": "H₂O", "r²SCAN+rVV10": -1.35, "HSE06-D3(BJ)": -1.27, "rev-vdW-DF2": -1.21, "RPBE": -0.61}, {"member": "H₂S", "r²SCAN+rVV10": -0.84, "HSE06-D3(BJ)": -0.9, "rev-vdW-DF2": -0.77, "RPBE": -0.17}, {"member": "MeOH", "r²SCAN+rVV10": -1.45, "HSE06-D3(BJ)": -1.4, "rev-vdW-DF2": -1.31, "RPBE": -0.51}, {"member": "NH₃", "r²SCAN+rVV10": -1.32, "HSE06-D3(BJ)": -1.29, "rev-vdW-DF2": -1.22, "RPBE": -0.69}, {"member": "N₂H₄", "note": "Its own record lists a doubt.", "r²SCAN+rVV10": -1.95, "HSE06-D3(BJ)": -1.87, "rev-vdW-DF2": -1.81, "RPBE": -0.84}], "agreement": {"margin": 0.03, "all methods but RPBE": {"on_each_member's_sign": {"agree": 6, "disagree": 0}, "on_each_pair's_order": {"agree": 14, "disagree": 0, "too_close_to_tell": 1}}, "all methods": {"on_each_member's_sign": {"agree": 5, "disagree": 0, "too_close_to_tell": 1}, "on_each_pair's_order": {"agree": 12, "disagree": 2, "too_close_to_tell": 1}}, "HSE06-D3(BJ) against r²SCAN+rVV10": {"on_each_member's_sign": {"agree": 6, "disagree": 0}, "on_each_pair's_order": {"agree": 14, "disagree": 0, "too_close_to_tell": 1}, "mean_difference": 0.0283, "mean_absolute_difference_as_percent_of_the_mean_size": 4.4, "mean_absolute_difference_in_changes_between_members_as_percent_of_their_mean_size": 9.3}, "rev-vdW-DF2 against r²SCAN+rVV10": {"on_each_member's_sign": {"agree": 6, "disagree": 0}, "on_each_pair's_order": {"agree": 14, "disagree": 0, "too_close_to_tell": 1}, "mean_difference": 0.105, "mean_absolute_difference_as_percent_of_the_mean_size": 8.9, "mean_absolute_difference_in_changes_between_members_as_percent_of_their_mean_size": 7.0}, "RPBE against r²SCAN+rVV10": {"on_each_member's_sign": {"agree": 5, "disagree": 0, "too_close_to_tell": 1}, "on_each_pair's_order": {"agree": 12, "disagree": 2, "too_close_to_tell": 1}, "mean_difference": 0.718, "mean_absolute_difference_as_percent_of_the_mean_size": 60.7, "mean_absolute_difference_in_changes_between_members_as_percent_of_their_mean_size": 51.1}}}, {"quantity": "the reaction energy, in eV", "methods_and_checks": ["Plane-wave PAW DFT on slabs in VASP 6.6.1, with no zero-point terms. A learned potential proposed the structures, r²SCAN+rVV10 converged them, and any other method is a single point on those. This sort of step missed our check against measurements. Against 2 measured activation energies of water's and methanol's sticking on Si(001), with zero-point terms added, r²SCAN+rVV10 was off by 0.45 eV on average (123% of their mean size), and too low in each. On the same structures the error was 0.27 eV (74%) in HSE06-D3(BJ), 0.33 eV (92%) in rev-vdW-DF2, 0.15 eV (40%) in RPBE. An apparent activation energy of sticking is only a rough measure of the saddle's energy from the gas. No precursor was checked. These checks, and any counts of repeated searches, are from calculations in our DFT code, another code. On our DFT code's structures for 81 cases, VASP's barriers and energies differed from that code's by a mean 0.016 eV in r²SCAN+rVV10 (1.4% of their mean size), by 0.009 eV or less in HSE06-D3(BJ) and RPBE (under 1%), and by 0.031 eV in rev-vdW-DF2 (3%). In the 38 quickest of 64 cases that were repeated whole, r²SCAN+rVV10's values differed by a median 0.013 eV (1%). But three of those searches ended with another path or site, and had values up to fourfold, or 1.5 eV, apart. RPBE has no dispersion term, so can put a state that dispersion binds, as it does a large adsorbed molecule, far too high. The methods' agreement is therefore also counted without it."], "members": [{"member": "H₂", "r²SCAN+rVV10": 0.24, "HSE06-D3(BJ)": 0.09, "rev-vdW-DF2": 0.39, "RPBE": 0.65}, {"member": "H₂O", "r²SCAN+rVV10": -1.65, "HSE06-D3(BJ)": -1.52, "rev-vdW-DF2": -1.45, "RPBE": -0.77}, {"member": "H₂S", "r²SCAN+rVV10": -1.76, "HSE06-D3(BJ)": -1.88, "rev-vdW-DF2": -1.56, "RPBE": -0.79}, {"member": "MeOH", "r²SCAN+rVV10": -1.49, "HSE06-D3(BJ)": -1.44, "rev-vdW-DF2": -1.32, "RPBE": -0.55}, {"member": "NH₃", "r²SCAN+rVV10": -1.13, "HSE06-D3(BJ)": -1.11, "rev-vdW-DF2": -0.97, "RPBE": -0.25}, {"member": "N₂H₄", "note": "Its own record lists a doubt.", "r²SCAN+rVV10": -1.76, "HSE06-D3(BJ)": -1.69, "rev-vdW-DF2": -1.58, "RPBE": -0.57}], "agreement": {"margin": 0.03, "all methods but RPBE": {"on_each_member's_sign": {"agree": 6, "disagree": 0}, "on_each_pair's_order": {"agree": 14, "disagree": 0, "too_close_to_tell": 1}}, "all methods": {"on_each_member's_sign": {"agree": 6, "disagree": 0}, "on_each_pair's_order": {"agree": 11, "disagree": 1, "too_close_to_tell": 3}}, "HSE06-D3(BJ) against r²SCAN+rVV10": {"on_each_member's_sign": {"agree": 6, "disagree": 0}, "on_each_pair's_order": {"agree": 14, "disagree": 0, "too_close_to_tell": 1}, "mean_difference": 0.0, "mean_absolute_difference_as_percent_of_the_mean_size": 6.7, "mean_absolute_difference_in_changes_between_members_as_percent_of_their_mean_size": 16.6}, "rev-vdW-DF2 against r²SCAN+rVV10": {"on_each_member's_sign": {"agree": 6, "disagree": 0}, "on_each_pair's_order": {"agree": 14, "disagree": 0, "too_close_to_tell": 1}, "mean_difference": 0.177, "mean_absolute_difference_as_percent_of_the_mean_size": 13.2, "mean_absolute_difference_in_changes_between_members_as_percent_of_their_mean_size": 3.2}, "RPBE against r²SCAN+rVV10": {"on_each_member's_sign": {"agree": 6, "disagree": 0}, "on_each_pair's_order": {"agree": 11, "disagree": 1, "too_close_to_tell": 3}, "mean_difference": 0.878, "mean_absolute_difference_as_percent_of_the_mean_size": 65.6, "mean_absolute_difference_in_changes_between_members_as_percent_of_their_mean_size": 35.1}}}]}